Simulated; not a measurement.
{"formula": "SnO2", "space_group": "Pbcn", "property": "lattice thermal conductivity", "of": {"temperature_K": 300}, "method": {"name": "the phonons' Boltzmann equation with three-phonon, four-phonon and isotope scattering, and wave-like tunnelling between branches, on forces from r²SCAN", "program": "The DFT code, phono3py 4.13 and FourPhonon 1.3, with our own scripts for the force constants", "known_error": "In our test of r²SCAN near 300 K on 44 crystals that are bonded in three dimensions, it lay typically 13% above single crystals' measured values and 50% above polycrystals', and one in ten was off by a factor of 2."}, "notes": ["The conductivity is a mean over directions, for the perfect lattice as it is at 0 K, whether or not that survives to this temperature.", "The force constants were fitted to the forces in 40 randomly displaced supercells, with Born charges found by perturbation theory with r²SCAN.", "The strongest bonds set the cubic forces' share, which says little of a loosely held atom.", "The carriers' medians are weighted by the heat that each mode carries, and that of the free path needn't be the product of the other two. These medians follow whichever modes still carry the heat, so more scattering can raise them.", "Branches are counted from the lowest at each wavevector.", "The phonons' mesh has 147 wavevectors, and a listed mode's share of the heat is that of all its equivalent wavevectors together. The modes nearest Γ also stand for the longer waves that the mesh misses, so their shares, and those of the lowest frequencies, depend on the mesh.", "Tunnelling between branches is in the conductivity, and is left out of the shares of the heat and of the medians.", "The grains' walls are taken to scatter every phonon. The values by axis within one grain have the bulk crystal's tunnelling.", "An element's sites are numbered in the order in which the structure lists them.", "Wavevectors q are in the reciprocal axes of the conventional cell.", "The values leave out spin–orbit coupling.", "The remaining notes are on the crystal's structure and ground state.", "A real form can lie above another if it is made at high pressure or temperature. DFT can also misrank two forms, as r²SCAN puts rutile above anatase, and hcp Co above bcc.", "The gap of an oxide of Zn, Cd, In or tetravalent Sn in r²SCAN is often half the real one."], "structure": {"cell": {"a": 4.721, "b": 5.758, "c": 15.903}, "sites": [["Sn", "4c", 0, 0.0297, 0.25], ["Sn", "8d", 0.0028, 0.3476, 0.084], ["O", "8d", 0.2082, 0.3745, 0.5294], ["O", "8d", 0.2128, 0.0719, 0.3622], ["O", "8d", 0.2271, 0.3035, 0.1949]], "relaxed_in": "r²SCAN", "starting_structure": "a calculated one from the Materials Project"}, "values": {"conductivity_W_per_m_K": 20, "conductivity_by_axis_W_per_m_K": {"a": 19, "b": 23, "c": 17}, "isotopically_pure_conductivity_W_per_m_K": 21, "conductivity_in_100_nm_grains_W_per_m_K": 9.9, "conductivity_by_axis_within_one_100_nm_grain_W_per_m_K": {"a": 9.3, "b": 12, "c": 8.8}, "frequency_below_which_heat_is_carried_in_100_nm_grains_cm-1": {"50%": 104, "90%": 237}, "percent_of_heat_by_the_lowest_three_branches_in_100_nm_grains": 38, "lattice_thermal_diffusivity_mm2_per_s": 7.8, "isochoric_heat_capacity_MJ_per_m3_K": 2.55, "heat_carriers": {"median_free_path_nm": 110, "median_speed_km_per_s": 3.2, "median_lifetime_ps": 29, "percent_of_heat_capacity_that_carries_half_the_heat": 1.0}, "frequency_below_which_heat_is_carried_cm-1": {"50%": 73, "90%": 177}, "percent_of_heat_by_frequency_cm-1": {"0 to 50": 25, "50 to 75": 27, "75 to 100": 18, "100 to 125": 12, "125 to 150": 4, "150 to 175": 4, "175 to 200": 3, "200 to 225": 2, "225 to 250": 1, "over 250": 4}, "percent_of_heat_by_branch": {"1": 26, "2": 18, "3": 14, "4": 6, "5": 10, "6": 3, "7 to 108": 25}, "modes_that_carry_the_most_heat": [{"branch": 3, "at": "q = (0, 1/7, 0)", "equivalent_wavevectors": 2, "frequency_cm-1": 54, "speed_km_per_s": 6.3, "lifetime_ps": 71, "percent_of_heat": 3.4}, {"branch": 5, "at": "q = (0, 1/7, 1/3)", "equivalent_wavevectors": 4, "frequency_cm-1": 72, "speed_km_per_s": 6.1, "lifetime_ps": 43, "percent_of_heat": 3.2}, {"branch": 3, "at": "q = (1/7, 0, 0)", "equivalent_wavevectors": 2, "frequency_cm-1": 59, "speed_km_per_s": 5.7, "lifetime_ps": 60, "percent_of_heat": 3.1}, {"branch": 1, "at": "q = (0, 1/7, 1/3)", "equivalent_wavevectors": 4, "frequency_cm-1": 40, "speed_km_per_s": 3.6, "lifetime_ps": 100, "percent_of_heat": 2.7}, {"branch": 5, "at": "q = (1/7, 0, 1/3)", "equivalent_wavevectors": 4, "frequency_cm-1": 83, "speed_km_per_s": 6.2, "lifetime_ps": 30, "percent_of_heat": 2.7}, {"branch": 1, "at": "q = (1/7, 1/7, 1/3)", "equivalent_wavevectors": 8, "frequency_cm-1": 44, "speed_km_per_s": 2.9, "lifetime_ps": 76, "percent_of_heat": 2.7}, {"branch": 1, "at": "q = (0, 0, 1/3)", "equivalent_wavevectors": 2, "frequency_cm-1": 25, "speed_km_per_s": 3.6, "lifetime_ps": 200, "percent_of_heat": 2.6}, {"branch": 1, "at": "q = (0, 1/7, 0)", "equivalent_wavevectors": 2, "frequency_cm-1": 30, "speed_km_per_s": 3.6, "lifetime_ps": 150, "percent_of_heat": 2.5}], "heat_capacity_weighted_anharmonic_linewidth_percent_of_frequency": 0.71, "cubic_forces_at_classical_thermal_displacements_percent_of_harmonic": 13, "four_phonon_percent_of_heat_carrying_phonons_scattering": 2, "tunnelling_percent_of_conductivity": 3}, "measured": ["Measured on SnO2 (P42/mnm): thermal conductivity 30.4 W/(m K) (328 K).", "Measured on SnO2 (rutile, P42/mnm): thermal conductivity 55 W/(m K) (in the basal plane).", "Measured on SnO2 (tetragonal, P42/mnm): thermal conductivity 51.4 W/(m K) (single crystal, along c, 298 K, laser flash).", "Measured on SnO2 (P42/mnm): thermal conductivity 29 W/(m K).", "Measured on SnO2 (P42/mnm): thermal conductivity 0.295 W/(cm K) (ceramic, 314.6 K, 98 wt% SnO2, bulk density 6.62 g/cm3)."], "ground_state": {"method": "r²SCAN", "program": "dft", "energy_above_hull_meV_per_atom": 11, "magnetic_order": "none"}, "notes_on_the_results": {"notes": ["The conductivity would be 2% higher without four-phonon scattering, and unchanged in the relaxation-time approximation.", "Our own correction for the longest sound waves, which phono3py's mesh samples poorly, gives 16% of the conductivity.", "Tunnelling isn't calculated again for the mean values without four-phonon scattering, with one isotope of each element and in grains, but is held at 0.60 W/(m K).", "By the fitted force constants, the lowest optical mode at Γ is 71 cm⁻¹, moving the atoms mostly along b, with 83% of its kinetic energy on Sn (82% on Sn2) and 17% on O (10% on O1); and the lowest mode of the waves that double the cell, at q = (0, 0, 1/2), is 38 cm⁻¹, moving the atoms mostly along b, with 80% of its kinetic energy on Sn (53% on Sn2 and 27% on Sn1) and 20% on O. Under 40 cm⁻¹ the fit can be off by tens of cm⁻¹, and can hide a weak instability.", "A separate calculation of its harmonic spectrum, by frozen waves, found no imaginary mode at its own wavevectors.", "The remaining notes are on the crystal's structure and ground state.", "The crystal lies 11 meV per atom above another structure of this formula, one from the Materials Project in space group P4_2/mnm."]}, "run_times": {"this_property": ["Drawing of randomly displaced supercells: 2 s on 4 vCPUs (AMD EPYC).", "r²SCAN single point, 44 runs: from 19 s (108 atoms, 4 k-points) to 90 s (180 atoms, 2×2×2 k-mesh) on 16 vCPUs (AMD EPYC), summing to 25 min.", "r²SCAN DFPT permittivity and Born charges with their ground state (36 atoms, 40 k-points, further k-points of its own for the field's response): 3.1 min on 16 vCPUs (AMD EPYC).", "phono3py and FourPhonon, phonon Boltzmann transport with three-phonon scattering and randomly sampled four-phonon processes, after a fit of force constants to given forces (36 atoms, 147 three-phonon q-points): 12 min on 16 vCPUs (AMD EPYC).", "Together these used 11 vCPU-hours."]}}